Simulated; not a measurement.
{"formula": "CuMnSbO6", "space_group": "P4_2nm", "property": "surface energy and band edges", "of": {"face": "(1 0 0)", "termination": "3 O, with CuMnSb at 0.88 Å beneath it as cut", "pattern": "1 of 2 that end so"}, "method": {"name": "r²SCAN+U (U = 1.7 eV on Mn) on a slab, with HSE06 for the band edges that are marked so", "program": "dft", "known_error": "Magnets with a gap are untested, and on ten faces of other crystals ionisation energies were on average 0.8 eV too low in r²SCAN and 0.4 eV off in HSE06, and up to 1.7 and 1.1 too low. No slab in those tests had a U."}, "notes": ["The slab was started in the crystal's magnetic order, and no other was tried at the face.", "The moments are sizes, for each element's outermost atoms, however deep those lie. Each is within a sphere whose radius is about 0.4 of its atom's shortest bond, so a change in that bond at the face changes the value by that alone.", "The cut breaks 4.9 Cu–O (1.97 Å), 4.9 Mn–O (1.91 Å) and 4.9 Sb–O (1.99 Å) bonds per nm², for the two new faces together.", "With a U, the d or f electrons at a face may have several states, and no other was sought.", "The slab is bare and stoichiometric. A learned potential (PET-OMat) chose its cut and starting positions, from which r²SCAN+U relaxed it, with its middle held. A reconstruction may have been missed.", "The values leave out spin–orbit coupling.", "The remaining notes are on the crystal's structure and ground state.", "r²SCAN binds monovalent Cu in oxides too weakly against divalent Cu and the metal, by about 0.1 eV for each Cu atom in our test against measurement. So it makes Cu₂O unstable against CuO and Cu, though the real one is stable.", "r²SCAN+U can choose the wrong magnetic order, or give one to a crystal that really has none."], "caution": "The crystal's structure or ground state is in some doubt; see the notes after the results.", "values": {"surface_energy_J_per_m2": 1.26, "ionisation_energy_eV": 7.93, "electron_affinity_eV": 7.31, "ionisation_energy_hse06_eV": 8.82, "electron_affinity_hse06_eV": 7.02, "gap_at_face_eV": 0.61, "tensile_surface_stress_averaged_over_directions_N_per_m": 2.7, "outer_atoms_move_out_from_slab_middle_A": {"O": 0.11}, "moment_within_spheres_of_topmost_atoms_μB": {"Mn": 2.56, "Cu": 0.05}, "their_moment_within_spheres_in_the_crystal_μB": {"Mn": 2.59, "Cu": 1.03}}, "structure": {"cell": {"a": 4.517, "c": 8.99}, "sites": [["Cu", "2a", 0, 0, 0], ["Mn", "2a", 0, 0, 0.3321], ["Sb", "2a", 0, 0, 0.6675], ["O", "4c", 0.1892, 0.1892, 0.1715], ["O", "4c", 0.1921, 0.1921, 0.4951], ["O", "4c", 0.2012, 0.2012, 0.8336]], "relaxed_in": "r²SCAN+U (U = 1.7 eV on Mn)", "starting_structure": "a calculated one from the Alexandria database", "slab": {"atoms": 180, "thickness_A": 22.6, "surface_cell": {"a": 9.04, "b": 10.06, "gamma": 63.4}}}, "ground_state": {"method": "r²SCAN+U", "program": "dft", "energy_above_hull_meV_per_atom": 22, "magnetic_order": "antiferromagnetic"}, "notes_on_the_results": {"notes": ["Another cut of this face gives 1.24 J/m².", "The remaining notes are on the crystal's structure and ground state.", "In its magnetic order, a distortion shifts atoms by up to 0.02 Å, which is averaged out in the structure that is given.", "The crystal has moments on Cu, which has no U, and in our tests on such compounds the gap in r²SCAN+U was typically a third of HSE06's."]}, "run_times": {"this_property": ["The learned potential PET-OMat, first guess at the structure, which DFT may not use (36 atoms): 11 s on 4 vCPUs (AMD EPYC).", "The learned potential PET-OMat, screening and relaxations of candidate slabs, 5 runs: from 12 s (at most 96 atoms) to 11 min (at most 200 atoms, 10 faces) on 16 vCPUs (AMD EPYC), summing to 20 min.", "r²SCAN+U relaxation in a fixed cell, 9 runs (spin-polarised, cell with vacuum): from 5.6 min (108 atoms, 9 k-points, 6 steps) to 24 min (108 atoms, 32 k-points, 6 steps) on 16 vCPUs (Intel Xeon), summing to 1.8 h.", "r²SCAN+U single point, 15 runs (spin-polarised): from 39 s (108 atoms, 4 k-points, cell with vacuum) to 37 min (216 atoms, 9 k-points, cell with vacuum) on 16 vCPUs, summing to 1.9 h.", "r²SCAN+U single point, 2 runs (108 atoms, 72 k-points, spin-polarised, cell with vacuum): 15 to 16 min each on 32 vCPUs (Intel Xeon).", "r²SCAN+U single point with band energies, 5 runs (spin-polarised): from 15 s (36 atoms, 60 k-points, bands at 1 k-point) to 44 min (216 atoms, 9 k-points, bands at 14 k-points, cell with vacuum) on 16 vCPUs, summing to 1.8 h.", "HSE06 single point with band energies (36 atoms, 30 k-points, bands at 3 k-points, spin-polarised): 99 s on 32 vCPUs (Intel Xeon).", "HSE06 single point, 3 runs (spin-polarised, cell with vacuum): from 19 min (108 atoms, 4 k-points) to 33 min (72 atoms, 10 k-points) on 16 vCPUs (Intel Xeon), summing to 78 min.", "Together these used 130 vCPU-hours.", "These runs were for 4 cuts of its faces together."]}}